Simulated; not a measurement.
{"formula": "Sc5Bi4Se", "space_group": "I4/mmm", "property": "phonon-limited electrical resistivity", "method": {"name": "Harmonic phonons and their coupling to the electrons by linear response in PBEsol, with spin–orbit coupling, and then the Boltzmann equation, whose result our own script scales to the converged plasma energy", "program": "dft", "known_error": "In our tests on 16 heavy metals it gave 0.6 to 1.3 times the measured resistivities, and typically 0.85 times."}, "notes": ["The mesh of phonons stands for a supercell 12 Å wide. The electrons' smearing of 0.4 eV, with which the phonons were calculated, can hide a weak charge-density wave. For the sums over the Fermi surface, the phonons and their coupling were interpolated onto a much denser mesh.", "The resistivity that is given without an axis is the inverse of the conductivity's mean over directions, the mean free path is a mean too, and the plasma energy a root mean square.", "In our tests on 19 superconductors, which were without spin–orbit coupling, λ in PBEsol missed the value inferred from experiment by a factor of 1.4 on average.", "It's in PBEsol since we don't run r²SCAN's linear response with spin–orbit coupling."], "caution": "Some of these results are doubtful; see the notes after them.", "values": {"resistivity_300K_microohm_cm": 70, "resistivity_by_axis_300K_microohm_cm": {"a": 63, "c": 91}, "resistivity_rise_300K_percent_per_K": 0.35, "resistivity_77K_microohm_cm": 14, "resistivity_of_8nm_wire_along_best_of_three_axes_300K_microohm_cm": 96, "current_weighted_mean_free_path_300K_nm": 6.0, "drude_lifetime_300K_fs": 11, "electronic_thermal_conductivity_by_wiedemann_franz_300K_W_per_m_K": 11, "plasma_energy_eV": 2.5, "plasma_energy_by_axis_eV": {"a": 2.8, "c": 1.8}, "root_mean_square_fermi_speed_1e6_m_per_s": 0.42, "states_of_both_spins_at_fermi_level_per_eV_per_atom": 0.34, "electron_phonon_coupling_lambda": 0.38, "transport_electron_phonon_coupling": 0.48, "phonon_energy_below_which_half_of_the_transport_coupling_lies_meV": 9.2, "phonon_energy_below_which_half_of_the_resistivity_at_77K_lies_meV": 8.7}, "structure": {"cell": {"a": 4.167, "c": 29.367}, "sites": [["Sc", "2a", 0, 0, 0], ["Sc", "4e", 0, 0, 0.2014], ["Sc", "4e", 0, 0, 0.4073], ["Bi", "4e", 0, 0, 0.0992], ["Bi", "4e", 0, 0, 0.3031], ["Se", "2b", 0, 0, 0.5]], "relaxed_in": "r²SCAN+rVV10", "starting_structure": "a calculated one from the Alexandria database"}, "ground_state": {"method": "r²SCAN+rVV10", "program": "dft", "energy_above_hull_meV_per_atom": 40, "magnetic_order": "none"}, "notes_on_the_results": {"notes": ["The values aren't for the structure given, but for the one to which it relaxes again in PBEsol without dispersion forces or spin–orbit coupling, where its volume is 2.2% smaller.", "In μΩ cm, the resistivity is 1207 times the transport coupling, λ_tr, over the square of the plasma energy in eV, times 0.98 for how fully 300 K excites the phonons, and times 0.78 for the rest: the current favours the states that scatter least, and the bands change within kT of the Fermi level. The rise with temperature and the value at 77 K are by Ziman's formula, which at 77 K lay 10 to 80% above the full Boltzmann equation in our tests.", "The wire is a square one along a, the best of three directions at right angles, whose walls scatter every electron diffusely. Wires in other directions may differ: in our two tests on cubic metals, they gave up to 7% more in NiAl, and about twice as much in ReO₃.", "The mean free path isn't scaled to the converged plasma energy, and its convergence with the mesh for the Fermi surface wasn't checked. With an eighth of the points on the mesh for the Fermi surface, the resistivity comes out 3% higher, and changes by up to 3% along single directions, and the wire's differs by 3%. The full mesh's density of states is within 3% of the converged one. The phonons' own mesh wasn't refined. The phonons were calculated directly at none of the wavevectors that would double the primitive cell, so an instability there could be missed."]}, "run_times": {"this_property": ["PBEsol single point, 2 runs (10 atoms): 6 s (49 k-points) and 18 s (400 k-points) on 4 vCPUs (Intel Xeon).", "PBEsol relaxation (10 atoms, 243 k-points, 5 steps): 19 s on 4 vCPUs (AMD EPYC).", "PBEsol+SOC DFPT electron–phonon coupling with its ground state, Boltzmann resistivity and Eliashberg equations (10 atoms, 243 k-points, 9-point q-mesh, 4,608-point fine k- and q-mesh): 86 min on 60 vCPUs (AMD EPYC).", "Together these used 86 vCPU-hours."]}}